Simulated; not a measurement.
{"formula": "CdAl4Sb4S", "space_group": "R3m", "property": "surface energy and band edges", "of": {"face": "(0 1 -1 20)", "terminations": ["Al4Sb4, with CdS at 0.20 Å beneath it as cut", "CdS, with Al4Sb4 at 0.20 Å beneath it as cut"]}, "method": {"name": "r²SCAN+rVV10 on a slab, with HSE06 for the band edges that are marked so", "program": "dft", "known_error": "In our tests on ten faces, ionisation energies were on average 0.4 eV off in HSE06 and 0.8 in r²SCAN, and up to 1.1 and 1.7 too low (MgO), and seven faces' affinities 0.3 and 0.4 eV off on average, and up to 0.9 and 1.2; the surface energy is untested."}, "notes": ["The cut breaks 5.3 Al–Sb (2.65 to 2.67 Å), 0.8 Al–S (2.27 Å), 0.8 Cd–S (2.65 Å) and 0.8 Cd–Sb (2.76 Å) bonds per nm², for the two new faces together.", "The slab's two sides differ, so its energy and stress are their means, and any pair of numbers is in the order of the terminations.", "The slab is bare and stoichiometric. A learned potential (PET-OMat) chose its cut and starting positions, from which r²SCAN+rVV10 relaxed it, with its middle held. A reconstruction may have been missed.", "The remaining notes are on the crystal's structure and ground state.", "Without spin–orbit coupling, a narrow gap in r²SCAN+rVV10 of a compound of Sb, Te, Hg or Tl can be too wide as well as too narrow.", "With spin–orbit coupling a gap in r²SCAN+rVV10 is usually too narrow, so it needn't be nearer the real one than the gap without."], "values": {"mean_surface_energy_J_per_m2": 0.73, "ionisation_energy_eV": [4.93, 5.16], "electron_affinity_eV": [3.94, 4.17], "ionisation_energy_hse06_eV": [5.08, 5.3], "electron_affinity_hse06_eV": [3.73, 3.95], "mean_tensile_surface_stress_averaged_over_directions_N_per_m": 0.6, "outer_atoms_move_out_from_slab_middle_A": [{"Al": -0.49, "Sb": 0.32}, {"Cd": -0.53, "S": 0.01}]}, "structure": {"cell": {"a": 4.325, "c": 52.529}, "sites": [["Cd", "3a", 0, 0, 0], ["Al", "3a", 0, 0, 0.1961], ["Al", "3a", 0, 0, 0.3936], ["Al", "3a", 0, 0, 0.5973], ["Al", "3a", 0, 0, 0.7948], ["Sb", "3a", 0, 0, 0.1452], ["Sb", "3a", 0, 0, 0.5465], ["Sb", "3a", 0, 0, 0.744], ["Sb", "3a", 0, 0, 0.9475], ["S", "3a", 0, 0, 0.3504]], "relaxed_in": "r²SCAN+rVV10", "starting_structure": "a calculated one, made by putting other elements into a structure from the Materials Project or the Crystallography Open Database and relaxing it with the learned potential PET-OMat", "slab": {"atoms": 80, "thickness_A": 17.2, "surface_cell": {"a": 4.32, "b": 30.5, "gamma": 90.0}}}, "ground_state": {"method": "r²SCAN+rVV10", "program": "dft", "energy_above_hull_meV_per_atom": 16, "magnetic_order": "none"}, "notes_on_the_results": {"notes": ["The values leave out spin–orbit coupling, which takes the crystal's gap from 0.99 to 0.79 eV, and can move both band edges.", "Another cut of this face gives 0.76 J/m², as the mean of its two sides."]}, "run_times": {"this_property": ["The learned potential PET-OMat, first guess at the structure, which DFT may not use (10 atoms): 13 s on 4 vCPUs (AMD EPYC).", "The learned potential PET-OMat, screening and relaxations of candidate slabs, 5 runs (at most 128 atoms): from 34 s (1 face) to 5.0 min (14 faces) on 16 vCPUs (AMD EPYC), summing to 10 min.", "r²SCAN+rVV10 relaxation in a fixed cell, 5 runs (cell with vacuum): from 48 s (50 atoms, 6 k-points, 5 steps) to 5.6 min (100 atoms, 6 k-points, 7 steps) on 16 vCPUs (AMD EPYC), summing to 14 min.", "r²SCAN+rVV10 relaxation in a fixed cell (80 atoms, 6 k-points, cell with vacuum, 5 steps): 6 s on one H100 GPU.", "r²SCAN+rVV10 relaxation in a fixed cell (160 atoms, 9 k-points, cell with vacuum, 6 steps): 7.0 min on 32 vCPUs (AMD EPYC).", "r²SCAN+rVV10 single point, 29 runs: from 19 s (20 atoms, 72 k-points) to 14 min (160 atoms, 7 k-points, cell with vacuum) on 16 vCPUs, summing to 84 min.", "r²SCAN+rVV10 single point, 5 runs: from 22 s (10 atoms, 112 k-points) to 77 s (20 atoms, 56 k-points) on 4 vCPUs, summing to 3.7 min.", "r²SCAN+rVV10 single point, 2 runs: 4 s (20 atoms, 112 k-points) and 4 s (40 atoms, 28 k-points, cell with vacuum) on one H100 GPU.", "r²SCAN+rVV10 single point with band energies (80 atoms, 8 k-points, bands at 17 k-points, cell with vacuum): 8 s on one H100 GPU.", "r²SCAN+rVV10 single point with band energies, 2 runs (10 atoms, bands at 1 k-point): 5 s (100 k-points) and 11 s (64 k-points) on 4 vCPUs (AMD EPYC).", "r²SCAN+rVV10 single point with band energies, 2 runs (bands at 15 k-points, cell with vacuum): 4.1 min (80 atoms, 7 k-points) and 19 min (160 atoms, 13 k-points) on 16 vCPUs (AMD EPYC).", "HSE06 single point (10 atoms, 64 k-points): 20 s on 16 vCPUs (AMD EPYC).", "HSE06 single point, 2 runs (50 atoms, cell with vacuum): 15 min (3 k-points) and 37 min (4 k-points) on 16 vCPUs (AMD EPYC).", "HSE06 single point, out of memory (100 atoms, 5 k-points, cell with vacuum): 23 s on 16 vCPUs (AMD EPYC).", "Together these used 53 vCPU-hours and 23 s of an H100.", "These runs were for 8 cuts of its faces together."]}}